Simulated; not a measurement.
{"formula": "CePt5", "space_group": "P6/mmm", "property": "Bader charges", "method": {"name": "r²SCAN, with Bader's analysis of the density", "program": "our DFT code", "known_error": "In our tests on over 100 crystals, our DFT code's and VASP's mean charges of an element differed by 0.01 e in the median, and by about 0.3 e at most, in perchlorates, where our DFT code's match a calculation with all the electrons."}, "notes": ["Sites are numbered by element in the order of the structure's list, and are given only where an element's atoms differ by 0.05 e or more.", "A Bader charge is not an oxidation state: in a salt it's usually smaller, and in an alloy it also counts how the atoms share the space.", "Our own script averages the atoms' charges, and gives any maximum of the density on a bond between two like atoms of a non-metal or metalloid to those atoms.", "The values leave out spin–orbit coupling.", "The remaining notes are on the crystal's structure and ground state.", "r²SCAN leaves the 4f electron of trivalent Ce at the Fermi level, which can make an insulator a metal. A partly filled 4f shell has several states in r²SCAN, and a calculation can end in one that is up to 0.1 eV per atom above the lowest.", "r²SCAN can give a metal moments that are too large, or that the real one lacks, and can choose the wrong order."], "caution": "Some of these results are doubtful; see the notes after them.", "structure": {"cell": {"a": 5.383, "c": 4.409}, "sites": [["Ce", "1a", 0, 0, 0], ["Pt", "2c", "1/3", "2/3", 0], ["Pt", "3g", 0.5, 0, 0.5]], "relaxed_in": "r²SCAN", "starting_structure": "a measured one from the Crystallography Open Database"}, "values": {"mean_charges_e": null}, "ground_state": {"method": "r²SCAN", "program": "our DFT code", "energy_above_hull_meV_per_atom": 0, "magnetic_order": "antiferromagnetic"}, "notes_on_the_results": {"notes": ["A run for this analysis departs from the ground state's: a moment differs by 1.74 μB. So one of the two isn't converged, or they are in different states. For that reason its figures, which follow, don't count as the crystal's values.", "Bader charges, in e, as each element's mean: Ce +1.80 and Pt −0.36.", "Where an element's atoms differ, their charges by site are: Pt1 −0.40 and Pt2 −0.33.", "The atoms' regions have mean volumes, in Å³, of: Ce 19.4 and Pt 18.3.", "The remaining notes are on the crystal's structure and ground state.", "Learned potentials relaxed some other structures of this formula and put them higher, and DFT didn't calculate them, so one may still be lower."]}, "run_times": {"this_property": ["Our DFT code, r²SCAN single point with Bader charges (12 atoms, 392 k-points, spin-polarised): 3.5 min on 16 vCPUs (AMD EPYC)."]}}